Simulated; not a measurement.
{"title": "CF₂ inserting into the Si–O back bond of (*O)₂SiF₂, on amorphous SiO₂ with 4.1 OH per nm² (after 1 HF), at site 1", "sort": "insertion into a back bond", "process": "chemical etching, by neutral molecules or atoms in a vacuum, with no ions, light or solvent", "equation": "(*O)₂SiF₂ + CF₂(g) → (*O)SiF₂–CF₂–*O", "notation": "A star marks an atom that is bound to the rest of the solid, a dot a dangling bond, and (g) one molecule or atom in the gas.", "surface": "amorphous SiO₂ with 4.1 OH per nm². On the reacting Si atom, F took the place of OH. The surface had already been through (*O)₃SiF + HF(g) → (*O)₂SiF₂ + *OH. Each earlier step gave the lowest such product that a search found, whatever its barrier. The values are those of this slab's site 1 alone, and a glass's other sites can differ widely, even with the same formula.", "molecules": ["CF₂, difluorocarbene"], "series": [{"series": "An insertion into one of a surface atom's bonds (the etchant: CF₂; the atom's end groups: F₂; the atom's bonds to the solid: 2; the earlier steps: 1 × HF; the kind of bond: one to the solid)", "what_changes": "the surface and its site", "here": "amorphous SiO₂ with 4.1 OH per nm²; site 1; (*O)₂SiF₂; bond to *O (a back bond)"}, {"series": "An insertion into one of a surface atom's bonds (the etchant: CF₂; the surface: amorphous SiO₂ with 4.1 OH per nm²; the site: 1; the atom's end groups at first: F; the kind of bond: one to the solid; the earlier steps' gas: HF)", "what_changes": "the number of earlier steps on that atom", "here": "1, (*O)₂SiF₂, bond to *O (a back bond)"}], "method": {"slab": "The slab was cut from a glass that the learned potential PET-MAD-S 1.6 quenched from the melt, and that r²SCAN+rVV10 relaxed to zero stress. Its lower part is held, and the cut bonds there are capped with H or OH. That potential chose which silanols to condense, and annealed the top, and r²SCAN+rVV10 then chose among several forms. For this record DFT relaxed all but the 34 held atoms of the slab's 102 (Si₂₉H₁₂O₅₉F₂), in a periodic cell of 12.05 by 12.04 Å at 91° (1.45 nm²) that is 27.5 Å high. The cell's sides and the held atoms' places were set beforehand, with our DFT code, another plane-wave PAW code.", "dft": "Plane-wave PAW DFT in VASP 6.6.1, with a cutoff of 500 eV, the Γ point alone, Gaussian smearing of 0.01 eV and a dipole correction. Each gas is one molecule in a box, at the same cutoff. The PAW datasets are VASP's C_GW_new, F_GW_new, H_GW, O_GW_new and Si, whose projectors are applied in real space on slabs. Structures were converged on r²SCAN+rVV10's own forces, to 0.03 eV/Å unless a doubt says otherwise, by our optimiser, in which a learned potential only chooses the next point. Each energy is then a single point from a fresh start, with its total moment held at a whole number. Where a closed shell on a slab had orbitals that polarise easily, or a narrow gap, a start with opposed moments was tried too, and a triplet if that won, if the gap was narrow or, in r²SCAN+rVV10, if one atom had filled and empty levels close together. A molecule with a small gap was tried at other total moments. Other methods began from r²SCAN+rVV10's moments, and on a slab kept an open shell's total. The lowest state is given, and that search can miss a lower one. The values in HSE06-D3(BJ), rev-vdW-DF2 and RPBE are such single points on r²SCAN+rVV10's structures, and not those methods' own minima or saddles. RPBE has no dispersion term, so can put a state that dispersion binds, as it does a large adsorbed molecule, far too high. Short launches in RPBE start each run, seed its spins, and print the charges of r²SCAN+rVV10's orbitals, which they then hold still. Their energies and forces, of which VASP can warn, aren't used. HSE06's exact exchange is on VASP's coarser grid (PRECFOCK = Fast), which by an estimate puts about 1% of such cases off by 0.02 to 0.05 eV, or over 10% of a small value.", "search": "Paths were searched with the potential PET-MAD (PET-MAD-S 1.6, learned from r²SCAN without spin), with D3(BJ) added. From 2 choices of reacting atoms it relaxed 166 poses with the bonds half made, tried to climb from 17 of them to saddles, and drove the bonds from 16 other starts, and found 15 paths, repeats included. 4 of the lowest paths were then tried in DFT. The record gives one that runs downhill from the gas if there is one, and otherwise the lowest, preferring those without side reactions. Each saddle has a negative curvature in DFT, and was followed down on both sides. A lower path, or another reaction altogether, may exist. Any barrier between the gas and the path's start wasn't searched for in DFT. Beside those counts, a second search from 32 new starts, with another learned potential, offered DFT one further path. The path that is given came from it. The lowest product was also sought by a second search, from new starts.", "clusters": "A value “on a cluster” is the slab's in HSE06-D3(BJ), plus the named method's less HSE06-D3(BJ)'s on CH4F4O2Si2, which is cut from each structure around the reacting atoms, with H on its 4 cut bonds. A gas is its own cluster. Those runs are PySCF's, all-electron and scalar-relativistic (X2C), with density fitting and no counterpoise correction. The functionals are in x2c-TZVPPall with added diffuse functions, and the VV10 and rVV10 terms are evaluated on densities that were converged without them. CCSD(T) is on restricted Hartree–Fock orbitals in x2c-TZVPPall, with a frozen core, and without the empty natural orbitals that MP2 and HSE06 hardly fill. MP2 adds those orbitals and the step to x2c-QZVPPall with diffuse functions, without extrapolating. Whatever the cluster leaves out, such as most of a molecule's binding by dispersion, stays the hybrid's. As a test of the cut, the change from r²SCAN+rVV10 to HSE06-D3(BJ) in the barrier differs by 0.01 eV between cluster and slab, or 1% of that value. In six steps of deposition, ωB97M-V's values on a cluster lay a mean 0.07 eV (6%) from its values on the whole slab in our DFT code, mostly binding more, and 0.19 eV (25%) for one adsorption.", "zero_point_terms": "They are harmonic, from the vibrations of 9 atoms at and around the reacting bonds, with all the others held. DFT's are from central differences of 0.03 Å, which soften the turning of an X–H, so that a free H₂'s or HF's reads up to about 200i cm⁻¹. "}, "known_errors": ["Where 17 saddles from the same search were set against experiments, mostly for small molecules on silicon and metals, r²SCAN+rVV10's energy from the gas was off by 0.38 eV on average (70% of their mean size), and too low in 16. Against seven measured activation energies of eliminations from silanes, halodisilanes and germanes in the gas, r²SCAN+rVV10 with zero-point terms was off by 0.18 eV on average (8%), and missed our mark on the changes between like reactions (0.28 eV off, or about 100% of their mean size). On those molecules ωB97M-V (7%) and CCSD(T) (5%) met our marks. These checks, and any counts of repeated searches, are from calculations in our DFT code, another code. The quickest 26 of 28 steps that were searched afresh in both codes had the same sort of outcome, though in one a search found only a part of the path. Their r²SCAN+rVV10 barriers and other energies differed by a mean 0.018 eV (under 2%), and by at most 0.05 eV but for two reaction energies (0.13 and 0.28 eV), whose searches probably found different products. The other 2 weren't compared.", "In a random 44 steps with a whole barrier, a harder search from another seed moved that by a mean 0.04 eV (3%), and lowered no highest saddle by over 0.05 eV, but in two it found only a barrier 0.3 or 0.5 eV (5 or 48%) higher. Of eight with a partial or stray path, it lowered one by 1.05 eV (75% of those barriers' mean). Of 11 with no barrier, it gave a saddle in one. ", "Energies are electronic ones, extrapolated to no smearing, with no zero-point, thermal or entropy terms and no spin–orbit coupling. They hold for this slab and coverage, and the slab's size wasn't varied for this case.", "A surface that earlier steps prepared may not be in its lowest form. "], "doubts": ["This is one patch of 1.5 nm² of one glass, whose sites differ from each other and from other patches'. It has strained small rings, and hollows about 5 Å deep."], "reacting_bonds": {"mechanism_searched": "The bond parts, and CF₂ bridges its two atoms.", "site_and_mechanism": "directly", "bonds_to_form": ["Si74–C103", "O77–C103"], "bonds_to_break": ["Si74–O77"]}, "outcome": "Two saddles were found on the path.", "values": [{"quantity": "barrier", "definition": "The energy of saddle 2 less that of the adsorbed complex. It's the path's largest rise from a minimum to a later saddle. The path itself starts 0.08 eV above the latter, and no barrier between those two was calculated.", "eV": {"r²SCAN+rVV10": 0.59, "CCSD(T) on a cluster": 0.97, "HSE06-D3(BJ)": 0.65, "rev-vdW-DF2": 0.55, "RPBE": 0.79, "ωB97M-V on a cluster": 0.86}, "agreement": "The slab's 3 methods with dispersion span 0.10 eV, or 17% of r²SCAN+rVV10's value.", "zero_point_term_to_add_eV": {"r²SCAN+rVV10": 0.02}}, {"quantity": "saddle's energy from the gas", "definition": "The energy of saddle 2 less that of the reactants apart. It's negative where the saddle lies below the gas's level.", "eV": {"r²SCAN+rVV10": 0.21, "CCSD(T) on a cluster": 0.62, "HSE06-D3(BJ)": 0.29, "rev-vdW-DF2": 0.22, "RPBE": 0.71, "ωB97M-V on a cluster": 0.51}, "agreement": "The slab's 3 methods with dispersion agree on the sign, and span 0.08 eV, or 38% of r²SCAN+rVV10's value. RPBE, without dispersion, has the same sign as r²SCAN+rVV10.", "zero_point_term_to_add_eV": {"r²SCAN+rVV10": 0.06}}, {"quantity": "reverse barrier", "definition": "The energy of saddle 2 less that of the path's end. It's the largest such rise on the way back from the path's end.", "eV": {"r²SCAN+rVV10": 1.2, "CCSD(T) on a cluster": 1.25, "HSE06-D3(BJ)": 1.26, "rev-vdW-DF2": 1.18, "RPBE": 1.24, "ωB97M-V on a cluster": 1.23}, "agreement": "The slab's 3 methods with dispersion span 0.08 eV, or 7% of r²SCAN+rVV10's value.", "zero_point_term_to_add_eV": {"r²SCAN+rVV10": -0.05}}, {"quantity": "adsorption energy", "definition": "The energy of the adsorbed complex less that of the reactants apart. It's negative where the gas binds, before it reacts. Only places near the reacting sites were searched.", "eV": {"r²SCAN+rVV10": -0.39, "CCSD(T) on a cluster": -0.34, "HSE06-D3(BJ)": -0.35, "rev-vdW-DF2": -0.34, "RPBE": -0.08, "ωB97M-V on a cluster": -0.35}, "agreement": "The slab's 3 methods with dispersion agree on the sign, and span 0.05 eV, or 13% of r²SCAN+rVV10's value. RPBE, without dispersion, has the same sign as r²SCAN+rVV10.", "zero_point_term_to_add_eV": {"r²SCAN+rVV10": 0.05}}, {"quantity": "reaction energy", "definition": "The energy of the path's end less that of the reactants apart. It's negative where the step releases energy. The product is the minimum in which this path ends, and may not be the lowest.", "eV": {"r²SCAN+rVV10": -0.99, "CCSD(T) on a cluster": -0.63, "HSE06-D3(BJ)": -0.97, "rev-vdW-DF2": -0.96, "RPBE": -0.54, "ωB97M-V on a cluster": -0.72}, "agreement": "The slab's 3 methods with dispersion agree on the sign, and span 0.03 eV, or 3% of r²SCAN+rVV10's value. RPBE, without dispersion, has the same sign as r²SCAN+rVV10.", "zero_point_term_to_add_eV": {"r²SCAN+rVV10": 0.11}}, {"quantity": "reaction energy to the lowest product found", "definition": "The same equation's energy, to the lowest product of a separate search over sites and conformers, which a learned potential proposed and DFT relaxed. No path to that product was calculated. This case's series take this value. Its route or site: directly. In it Si74 is bonded to F100, F101, O77 and C103; O78 is bonded to C103 and Si71; C103 is bonded to O78, F104, F105 and Si74. r²SCAN+rVV10 chose that product, and in RPBE the record's other one is lower.", "eV": {"r²SCAN+rVV10": -1.08, "HSE06-D3(BJ)": -1.03, "rev-vdW-DF2": -1.02}}], "rate_constants": {"about": "log₁₀ of rates in s⁻¹ over one saddle at one site, by harmonic transition-state theory. Each takes its method's energies, and r²SCAN+rVV10's quantum vibrations of the atoms that the zero-point terms cover, with those under 50 cm⁻¹ raised to that. The spread is that of the methods with dispersion. It isn't the whole error, since tunnelling, other paths, anharmonic motion and the other atoms' entropy are left out. None is given where a barrier is too low for the theory, or from a molecule that the method binds by under 3kT. They haven't been checked against measurements, and aren't rates of growth or etching.", "tables": [{"of": "From the gas over saddle 2. It's for a free site and an ideal gas at 1 Torr, and holds while adsorbed molecules mostly desorb again. None is given where they would mostly fill the site.", "rates": [{"celsius": 25, "log10_per_second": {"r²SCAN+rVV10": -3.9, "CCSD(T) on a cluster": -10.9, "HSE06-D3(BJ)": -5.4, "rev-vdW-DF2": -4.0, "RPBE": -12.4, "ωB97M-V on a cluster": -9.0}, "spread_in_decades": 7.0}, {"celsius": 250, "log10_per_second": {"r²SCAN+rVV10": -1.8, "CCSD(T) on a cluster": -5.9, "HSE06-D3(BJ)": -2.7, "rev-vdW-DF2": -1.9, "RPBE": -6.7, "ωB97M-V on a cluster": -4.8}, "spread_in_decades": 4.1}, {"celsius": 600, "log10_per_second": {"r²SCAN+rVV10": -0.6, "CCSD(T) on a cluster": -3.0, "HSE06-D3(BJ)": -1.1, "rev-vdW-DF2": -0.7, "RPBE": -3.5, "ωB97M-V on a cluster": -2.4}, "spread_in_decades": 2.4}]}, {"of": "From the adsorbed complex over saddle 2. The molecule can desorb instead, so this doesn't rank gases by how readily they react.", "rates": [{"celsius": 25, "log10_per_second": {"r²SCAN+rVV10": 1.3, "CCSD(T) on a cluster": -5.1, "HSE06-D3(BJ)": 0.4, "rev-vdW-DF2": 2.0, "RPBE": null, "ωB97M-V on a cluster": -3.2}, "spread_in_decades": 7.1}, {"celsius": 250, "log10_per_second": {"r²SCAN+rVV10": 5.6, "CCSD(T) on a cluster": 2.0, "HSE06-D3(BJ)": 5.0, "rev-vdW-DF2": 6.0, "RPBE": null, "ωB97M-V on a cluster": 3.0}, "spread_in_decades": 4.0}, {"celsius": 600, "log10_per_second": {"r²SCAN+rVV10": 7.8, "CCSD(T) on a cluster": 5.7, "HSE06-D3(BJ)": 7.5, "rev-vdW-DF2": 8.1, "RPBE": null, "ωB97M-V on a cluster": 6.3}, "spread_in_decades": 2.4}]}, {"of": "Backwards from the path's end over saddle 2.", "rates": [{"celsius": 25, "log10_per_second": {"r²SCAN+rVV10": -6.8, "CCSD(T) on a cluster": -7.7, "HSE06-D3(BJ)": -7.9, "rev-vdW-DF2": -6.5, "RPBE": -7.6, "ωB97M-V on a cluster": -7.3}, "spread_in_decades": 1.4}, {"celsius": 250, "log10_per_second": {"r²SCAN+rVV10": 1.7, "CCSD(T) on a cluster": 1.2, "HSE06-D3(BJ)": 1.1, "rev-vdW-DF2": 1.9, "RPBE": 1.3, "ωB97M-V on a cluster": 1.5}, "spread_in_decades": 0.8}, {"celsius": 600, "log10_per_second": {"r²SCAN+rVV10": 6.3, "CCSD(T) on a cluster": 6.0, "HSE06-D3(BJ)": 5.9, "rev-vdW-DF2": 6.4, "RPBE": 6.0, "ωB97M-V on a cluster": 6.1}, "spread_in_decades": 0.5}]}]}, "states": {"about": "All of these are r²SCAN+rVV10's, unless a key names another method. An atom's number is its place in the cell, and a bonded neighbour is any atom within about 1.3 times the sum of the covalent radii, which at a saddle can be a mere contact. Energies count from the surface before the step, with any arriving gas far away. An imaginary wavenumber is from DFT's curvature along a direction that the optimiser's model gave, so its size is roughly a lower limit. Stiff vibrations are the harmonic ones above 1300 cm⁻¹, of the atoms around the reacting bonds alone. A slab's gap and edges are those of the whole thin slab at its k-points, surface states and underside included, so they aren't the material's own. Where a molecule has no bound empty level, its LUMO is a state of its box. The dipole is the whole cell's, and is positive where its positive end is on top. Bader's charges are from VASP's smooth valence density, in basins that critic2 found, and in tests lay up to 0.23 e from those of our DFT code (about 6% of Si's, and 10% of H's). ", "in_order": [{"state": "the surface before the step", "is": "a minimum", "lengths_Å": {"Si74–O77": 1.61}, "bonded_neighbours_Å": {"Si74": "F100 1.57, F101 1.58, O78 1.59, O77 1.61", "O77": "Si74 1.61, Si69 1.62"}, "bader_charges_e": {"Si74": 3.27, "O77": -1.62}, "gap_eV": {"r²SCAN+rVV10": 6.33, "HSE06-D3(BJ)": 7.41}, "band_edges_from_the_vacuum_eV": {"r²SCAN+rVV10": {"highest_filled": -8.03, "lowest_empty": -1.7}, "HSE06-D3(BJ)": {"highest_filled": -8.98, "lowest_empty": -1.57}}, "dipole_e_Å": -0.29, "angles_deg": {"Si74–O77–Si69": 132}}, {"state": "the arriving gas", "is": "a molecule of CF₂", "bonded_neighbours_Å": {"C103": "F105 1.31, F104 1.31"}, "bader_charges_e": {"C103": 1.35}, "homo_lumo_gap_eV": {"r²SCAN+rVV10": 4.25, "HSE06-D3(BJ)": 5.7}}, {"state": "the adsorbed complex", "is": "a minimum off the path, the lowest that was found with the gas whole, which may lie at another site", "energy_eV": -0.39, "lengths_Å": {"C103–H93": 2.04, "C103–O98": 2.75}, "bonded_neighbours_Å": {"H93": "O92 0.98", "O98": "H99 0.96, Si79 1.64", "C103": "F105 1.30, F104 1.30"}, "bader_charges_e": {"H93": 0.65, "O98": -1.45, "C103": 1.38, "sum over the atoms from the gas": 0.03}, "gap_eV": {"r²SCAN+rVV10": 4.1, "HSE06-D3(BJ)": 5.62}, "dipole_e_Å": -0.18}, {"state": "the path's start", "is": "a minimum", "energy_eV": -0.31, "lengths_Å": {"Si74–C103": 4.22, "O77–C103": 3.46, "Si74–O77": 1.61}}, {"state": "saddle 1", "is": "a saddle", "energy_eV": -0.04, "lengths_Å": {"Si74–C103": 2.44, "O77–C103": 2.44, "Si74–O77": 1.63}, "angles_deg": {"O77–Si74–C103": 70, "Si74–O77–C103": 71}, "bonded_neighbours_Å": {"Si74": "F100 1.58, F101 1.59, O77 1.63, O78 1.64", "O77": "Si69 1.63, Si74 1.63", "C103": "F104 1.29, F105 1.30"}, "bader_charges_e": {"Si74": 3.26, "O77": -1.6, "C103": 1.35, "sum over the atoms from the gas": 0.03}, "gap_eV": {"r²SCAN+rVV10": 4.22, "HSE06-D3(BJ)": 5.65}, "dipole_e_Å": -0.16}, {"state": "intermediate 1", "is": "a minimum", "energy_eV": -0.07, "lengths_Å": {"Si74–C103": 2.15, "O77–C103": 2.29, "Si74–O77": 1.65}}, {"state": "saddle 2", "is": "a saddle", "energy_eV": 0.21, "lengths_Å": {"Si74–C103": 1.9, "O77–C103": 1.62, "Si74–O77": 1.87}, "angles_deg": {"O77–Si74–C103": 51, "Si74–O77–C103": 66}, "stiff_vibrations_per_cm": [1309], "bonded_neighbours_Å": {"Si74": "F100 1.58, F101 1.60, O78 1.64, O77 1.87, C103 1.90", "O77": "C103 1.62, Si69 1.67, Si74 1.87", "C103": "F104 1.31, F105 1.32, O77 1.62, Si74 1.90"}, "bader_charges_e": {"Si74": 3.23, "O77": -1.38, "C103": 1.15, "sum over the atoms from the gas": -0.19}, "gap_eV": {"r²SCAN+rVV10": 6.33, "HSE06-D3(BJ)": 7.38}, "dipole_e_Å": -0.32}, {"state": "the path's end", "is": "a minimum", "energy_eV": -0.99, "lengths_Å": {"Si74–C103": 1.91, "O77–C103": 1.36, "Si74–O77": 2.76}, "bonded_neighbours_Å": {"Si74": "F100 1.57, F101 1.58, O78 1.60, C103 1.91", "O77": "C103 1.36, Si69 1.64", "C103": "O77 1.36, F104 1.37, F105 1.38, Si74 1.91"}, "bader_charges_e": {"Si74": 3.15, "O77": -1.4, "C103": 1.2, "sum over the atoms from the gas": -0.12}, "gap_eV": {"r²SCAN+rVV10": 6.31, "HSE06-D3(BJ)": 7.4}, "dipole_e_Å": -0.35}]}, "structures": {"about": "Positions in Å of the reacting groups and the atoms that hold them, with the vacuum along +z. The minima and saddles are r²SCAN+rVV10's. The slab is periodic in its plane, so two bonded atoms may be printed a cell apart.", "the path's start": "Si69 6.33 -1.00 14.38; Si74 8.05 0.65 16.13; O77 6.90 0.36 15.04; O78 9.50 0.22 15.61; F100 7.75 -0.13 17.46; F101 8.03 2.18 16.48; C103 4.81 3.12 15.03; F104 4.19 4.10 14.44; F105 4.33 2.03 14.47", "saddle 1": "Si69 6.34 -0.99 14.38; Si74 8.04 0.78 16.06; O77 6.84 0.42 15.02; O78 9.30 -0.06 15.44; F100 7.88 0.15 17.50; F101 8.61 2.25 16.07; C103 6.01 1.98 16.70; F104 5.58 3.03 16.09; F105 4.98 1.40 17.22", "saddle 2": "Si69 6.31 -1.01 14.39; Si74 8.13 0.87 16.31; O77 6.79 0.43 15.09; O78 9.24 0.09 15.39; F100 8.14 -0.02 17.62; F101 8.86 2.28 16.52; C103 6.31 1.38 16.31; F104 5.76 2.44 15.77; F105 5.38 0.73 17.00", "the path's end": "Si69 6.29 -0.91 14.38; Si74 8.69 1.00 16.68; O77 6.64 0.61 14.88; O78 9.56 0.20 15.60; F100 8.81 0.31 18.09; F101 9.21 2.49 16.84; C103 6.86 1.05 16.14; F104 6.41 2.34 16.21; F105 6.09 0.34 17.03"}, "run_times": ["search for the lowest product with the learned potential PET-MAD and D3(BJ), 2 runs (102 to 105 atoms): 459 to 700 s each on 16 vCPUs (AMD EPYC).", "relaxations with the learned potential PET-MAD and D3(BJ) (102 atoms): 377 s on 8 vCPUs (AMD EPYC).", "search for the step's paths with the learned potential PET-MAD and D3(BJ) (105 atoms): 2,555 s on 16 vCPUs (Intel Xeon).", "starts for a second search with the learned potential PET-MAD and D3(BJ) (105 atoms): 251 s on 8 vCPUs (AMD EPYC).", "searches for saddles and their ends with a learned potential, and not DFT (105 atoms): 68 s on one shared H100.", "single points on a second search's paths with the learned potential PET-MAD and D3(BJ) (105 atoms): 59 s on 4 vCPUs (AMD EPYC).", "first guesses at the step's saddles with the learned potential PET-MAD and D3(BJ) (105 atoms): 233 s on 16 vCPUs (Intel Xeon).", "relaxations with a learned potential, and not DFT (105 atoms): 50 s on one shared H100.", "checks of the proposed structures with the learned potential PET-MAD and D3(BJ) (105 atoms): 34 s on 8 vCPUs (Intel Xeon).", "single points of a molecule or a capped cluster in HSE06-D3(BJ), ωB97M-V, r²SCAN+rVV10, in a triple-zeta basis, in PySCF, 6 runs (3 to 13 atoms): 28 to 84 s each on 8 vCPUs (AMD EPYC).", "CCSD(T) of a molecule or a capped cluster in a triple-zeta basis, with MP2 in a quadruple-zeta one, in PySCF, 2 runs (3 to 10 atoms): 13 to 140 s each on 8 vCPUs (AMD EPYC).", "CCSD(T) of a molecule or a capped cluster in a triple-zeta basis, with MP2 in a quadruple-zeta one, in PySCF, 4 runs (13 atoms): 508 to 568 s each on 16 vCPUs (AMD EPYC, Intel Xeon)."]}